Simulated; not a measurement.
{"formula": "AgCl", "space_group": "Fm-3m", "property": "the electronic and static permittivities, Born charges and optical vibrations at Γ", "method": {"name": "a repeat of the dielectric response, starting from the crystal as relaxed in r²SCAN", "program": "VASP 6.6.1", "run_in": "r²SCAN", "the_first_calculation_was_run_in": "r²SCAN", "as_run": ["VASP calculated the response to a field from finite fields, and the vibrations at Γ from displacements in r²SCAN, for the crystal as our DFT code relaxed it."], "by_quantity": ["birefringence: r²SCAN, of the electrons alone, at long wavelengths; in size", "refractive index: r²SCAN, of the electrons alone, at long wavelengths"], "the_first_calculation_in_general": "Perturbation theory gives the electronic permittivity and, except in most magnets, the Born charges. Where it can't take the ground state's functional, another stands in. Harmonic vibrations give the ions' part. Against measurements, r²SCAN's electronic permittivity was typically 5% off (HSE06's 2%), at worst 31% high or 66% low, and the top frequency 3%. Across 120 crystals, r²SCAN's static permittivity was typically 4% off below 20, and 21% above. Our DFT code gives the electrons' response and force constants. A repeat uses VASP. Our own scripts take slopes where runs give only forces or Berry phases, impose symmetry and sum rules, find the modes, and apply Gonze and Lee's formulas.", "caveats": ["VASP's response to a field is on a fixed k-mesh, and unlike our DFT code's has no test of its own error."]}, "notes": ["VASP calculated the response to a field from finite fields, and the vibrations at Γ from displacements in r²SCAN, for the crystal as our DFT code relaxed it.", "VASP's response to a field is on a fixed k-mesh, and unlike our DFT code's has no test of its own error. We set its finite fields up to 2.5 times as strong as those from which VASP warns of tunnelling."], "structure": {"cell": {"a": 5.545}, "sites": [["Ag", "4a", 0, 0, 0], ["Cl", "4b", 0.5, 0.5, 0.5]], "relaxed_in": "r²SCAN", "starting_structure": "a measured one from the Crystallography Open Database"}, "values": {"electronic_permittivity": 4.52, "static_permittivity": 10.9, "refractive_index": 2.125, "birefringence": 0, "lowest_optical_vibration_at_Γ_in_cm⁻¹": 116, "highest_vibration_at_Γ_without_the_longitudinal_shift_in_cm⁻¹": 116, "highest_vibration_at_Γ_with_the_longitudinal_shift_in_cm⁻¹": 180}, "notes_on_the_results": {"notes": ["Electronic permittivity ε∞, with the ions held: 4.52. Well below the gap and above the vibrations, the mean gives a refractive index of 2.125.", "Born charges in e, as means over directions: Ag +1.41, Cl −1.41.", "Static permittivity, with the ions free and the cell held: 10.9. The ions' part comes from the vibration at 116 cm⁻¹, whose kinetic energy is 75% Cl and 25% Ag.", "Optical vibrations at Γ, without the longitudinal shift, in cm⁻¹: 116* (×3). Those marked * are infrared-active. With the field that a long polar wave brings, the highest frequency in any direction is 180 cm⁻¹."]}, "run_times": {"this_calculation": ["VASP, r²SCAN finite-field permittivity and Born charges with their ground state (2 atoms, 8×8×8 k-mesh): 19 min on 16 vCPUs (Intel Xeon).", "VASP, r²SCAN forces in one displaced cell for Γ phonons, 2 runs (2 atoms, 6×6×6 k-mesh): 17 to 29 s each on 16 vCPUs (AMD EPYC).", "Together these used 5.3 vCPU-hours."]}}